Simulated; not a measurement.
{"formula": "CuCrTiS4", "space_group": "Ima2", "property": "plasma frequency and Fermi velocity", "method": {"name": "r²SCAN", "program": "The DFT code and BoltzTraP2 26.3.1", "known_error": "In our tests on 28 metals, its plasma frequencies missed the measured ones by 13% in the median and were mostly too high, most of all in the magnets Fe and FeSn, at 1.7 and 2.6 times the measured."}, "notes": ["BoltzTraP2 interpolated the bands from 3598 irreducible k-points. The sums over the Fermi surface are at 300 K, without spin–orbit coupling. The plasma frequency is Drude's, unscreened. All electrons are taken to have one mean free path λ, which isn't calculated. Correlations that make electrons heavier are left out.", "These are the figures of the magnetic order that is given, and can change much with that order.", "The remaining notes are on the crystal's structure and ground state.", "r²SCAN can give a metal moments that are too large, or that the real one lacks, and can choose the wrong order."], "caution": "Some of these results are doubtful; see the notes after them.", "values": {"plasma_frequency_eV": 0.3, "rms_fermi_velocity_1e5_m_per_s": 1.81, "resistivity_times_mean_free_path_1e-16_ohm_m2": null, "lowest_plasma_frequency_eV": 0.2, "highest_plasma_frequency_eV": 0.39, "resistivity_times_mean_free_path_along_best_axis_1e-16_ohm_m2": 648, "resistivity_times_mean_free_path_along_worst_axis_1e-16_ohm_m2": null}, "structure": {"cell": {"a": 7.097, "b": 9.894, "c": 6.975}, "sites": [["Cu", "4b", 0.25, 0.1247, 0], ["Cr", "4a", 0, 0, 0.4995], ["Ti", "4b", 0.25, 0.7493, 0.2471], ["S", "4b", 0.25, 0.5047, 0.2339], ["S", "4b", 0.25, 0.5052, 0.7655], ["S", "8c", 0.0103, 0.7444, 0.9993]], "relaxed_in": "r²SCAN", "starting_structure": "a calculated one from the Alexandria database"}, "ground_state": {"method": "r²SCAN", "program": "dft", "energy_above_hull_meV_per_atom": 0, "magnetic_order": "antiferromagnetic"}, "notes_on_the_results": {"notes": ["The plasma frequency is 0.39 eV along c, 0.27 along a and 0.20 along b, with a root mean square of 0.30. On their own k-mesh, these sums have 0.018 states per eV and atom at the Fermi level.", "The resistivity times λ is 648 × 10⁻¹⁶ Ω m² along c, 1300 along a and 2200 along b, with a harmonic mean of 1100. A product of over 999 isn't given as a value, since it is only rough, and the k-mesh's noise can make it far too low.", "In this method it has few carriers, whose number rests on a slight overlap of the bands, so these figures are only rough.", "The remaining notes are on the crystal's structure and ground state.", "The crystal's structure is within 0.1 Å of space group Imma.", "The ground state's bands, in r²SCAN, touch or overlap only slightly, and that functional can close a real gap."]}, "run_times": {"this_property": ["r²SCAN single point with band energies, 27 runs (28 atoms, 192 k-points, spin-polarised): from 72 s (bands at 36 k-points) to 4.8 min (bands at 320 k-points) on 16 vCPUs (AMD EPYC), summing to 99 min.", "BoltzTraP2, band interpolation and Boltzmann transport, 5 runs (28 atoms, 14 bands): from 2 s (36 irreducible k-points) to 14 s (1,330 irreducible k-points) on 4 vCPUs (AMD EPYC), summing to 28 s.", "BoltzTraP2, band interpolation and Boltzmann transport (28 atoms, 14 bands, 3,598 irreducible k-points): 58 s on 32 vCPUs (AMD EPYC).", "Together these used 27 vCPU-hours."]}}